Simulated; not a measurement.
{"series": "AlCl3* → AlCl2* + Cl* on CoAl(110)", "what_changes": "the layer that covers the face", "about": "These values are gathered from the members' own records, and the series may have further members that aren't given here. A pair of members is compared in the methods that have both. The methods disagree on it if two put it in opposite orders, each by more than any stated margin, and it's otherwise too close to tell if one is within that margin. Signs are counted likewise. A percentage is null where the mean size is within the margin. Agreement between methods doesn't show that they're right.", "quantities": [{"quantity": "the top above the free molecule, in eV", "methods_and_checks": ["Plane-wave PAW DFT. rev-vdW-DF2 made the structures and vibrations, from starts that learned potentials proposed, and r²SCAN+rVV10, optB88-vdW and RPBE are single points on those structures. optB88-vdW is close kin to rev-vdW-DF2, so their agreement shows little. RPBE has no dispersion, so it binds large fragments too weakly, to the slab and to each other. A star marks what is adsorbed. Energies are electronic, with no zero-point energy unless they say so. PET-MAD ran with D3 dispersion. A covered cell keeps its whole layer, and no barrier to getting through that is counted. Against 15 barriers of small molecules on Ru, Rh, Ir and NiAl, derived from measurements (three are those of functionals that match molecular beams, one of them RPBE), the mean absolute error was 0.41 eV (46% of the mean size) in rev-vdW-DF2, 0.50 (55%) in r²SCAN+rVV10, 0.35 (39%) in optB88-vdW and 0.16 (18%) in RPBE. On average rev-vdW-DF2 put the 7 from the gas 0.56 eV (77%) too low, the 5 splittings on the surface 0.29 eV (31%) too low and the 3 recombinations 0.28 eV (22%) too high. In rev-vdW-DF2, 29 differences between them of over 0.2 eV (0.87 on average) were 58% off, and 86% had the right sign. So rev-vdW-DF2 missed our pass mark (0.2 eV and 25%, with differences under 50% off and 85% right in sign). RPBE met it. Trends between faces are barely tested. No measured case had a halogen, a precursor or a large ligand, or was on Mo or a silicide. That check is of clean faces. Among spectators only two values were checked, water's binding among O on Ru and CO's barrier to burning among O on Rh (with 0.44 of a layer, against the measured 0.5), and the mean absolute error was 0.18 eV (20% of the mean size) in rev-vdW-DF2, 0.33 (37%) in r²SCAN+rVV10, 0.18 (21%) in optB88-vdW and 0.27 (30%) in RPBE. These are too few for a pass."], "members": [{"member": "none", "r²SCAN+rVV10": -1.87, "optB88-vdW": -1.53, "RPBE": -0.49}, {"member": "CH2CHCH2*, 3 in the cell, or 3.3 a nm²", "note": "Its own record lists doubts. ", "rev-vdW-DF2": -1.65, "r²SCAN+rVV10": -2.03, "RPBE": 0.04}, {"member": "PF3*, 3 in the cell, or 3.3 a nm²", "note": "Its own record lists doubts.", "rev-vdW-DF2": -1.56, "r²SCAN+rVV10": -1.89, "optB88-vdW": -1.53, "RPBE": 0.19}, {"member": "CO*, 6 in the cell, or 6.6 a nm²", "note": "Its own record lists doubts. ", "rev-vdW-DF2": -0.23, "r²SCAN+rVV10": -0.44, "optB88-vdW": -0.26, "RPBE": 1.58}, {"member": "Cl*, 6 in the cell, or 6.6 a nm²", "note": "Its own record lists doubts. ", "rev-vdW-DF2": -0.26, "r²SCAN+rVV10": -0.24, "optB88-vdW": -0.3, "RPBE": 1.26}, {"member": "Al*, 13 in the cell, or 14.3 a nm²", "rev-vdW-DF2": -2.19, "r²SCAN+rVV10": -2.15, "optB88-vdW": -2.22, "RPBE": -1.49}, {"member": "Co*, 16 in the cell, or 17.6 a nm²", "note": "In DFT a rough band between a minimum of the reactants and one of the products showed no saddle above both, so the top is the highest minimum on it. Its own record lists doubts.", "r²SCAN+rVV10": -2.6, "RPBE": -0.67}]}]}